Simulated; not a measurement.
{"formula": "HoRu2SiC", "space_group": "Cmcm", "property": "electric field gradients and quadrupole couplings", "method": {"name": "r²SCAN", "program": "our DFT code", "known_error": "In our tests on 74 crystals, 83 quadrupole couplings of various elements lay typically 10% from the measured ones, and within 25% four times in five, though small ones can be far off."}, "notes": ["The gradients are for atoms at rest. Vzz is the tensor's principal value of largest size. A coupling is the size of eQVzz/h, for the isotope's tabulated quadrupole moment Q (Stone, IAEA, INDC(NDS)-0833, 2021).", "In our tests on five metals of lanthanides with 4f in the core, each relaxed in both codes, our DFT code's and VASP's gradients at atoms other than the lanthanide and Pt differed by up to a quarter, and small ones and their asymmetries by more.", "Any hyperfine field from the 4f moments of Ho is left out.", "The remaining notes are on the crystal's structure and ground state.", "Ho is calculated as trivalent, with its 4f electrons held in the core, so their moment and levels are left out. Its PAW file is pslibrary's, regenerated with an added f projector that was set by agreement with VASP."], "caution": "Some of these results are doubtful; see the notes after them.", "values": {"sites": {"Ho": {"Vzz_1e21_V_per_m2": null}, "Ru": {"Vzz_1e21_V_per_m2": -8.44, "asymmetry": 0.49, "Vzz_axis": "at 78° to its shortest bond (to C)", "isotope": "101Ru", "quadrupole_coupling_size_MHz": 93.8, "highest_NQR_line_MHz": 27.0}, "Si": {"Vzz_1e21_V_per_m2": 1.91, "asymmetry": 0.35}, "C": {"Vzz_1e21_V_per_m2": -2.86, "asymmetry": 0.29}}}, "structure": {"cell": {"a": 3.772, "b": 11.056, "c": 7.097}, "sites": [["Ho", "4c", 0, 0.4524, 0.25], ["Ru", "8f", 0, 0.1637, 0.0565], ["Si", "4c", 0, 0.7309, 0.25], ["C", "4a", 0, 0, 0]], "relaxed_in": "r²SCAN", "starting_structure": "a calculated one from the Materials Project"}, "ground_state": {"method": "r²SCAN", "program": "our DFT code", "energy_above_hull_meV_per_atom": 0, "magnetic_order_without_4f_moments": "none"}, "notes_on_the_results": {"notes": ["In 10²¹ V/m², Vzz comes out as −2.76 (asymmetry 0.99) at Ho. That isn't given as a value, since the 4f electrons are frozen as a round shell, which leaves out their own gradient.", "By Löwdin's projections, Ru's d orbitals hold 7.30 electrons, and dxy + dx²−y² − (dxz + dyz)/2 − dz² is −0.16, with z along the axis of Vzz. These counts move charge from anions to cations, so they compare only between sites with like neighbours, and to about 0.03 electron. A positive imbalance makes Vzz more positive, but uneven p orbitals, which aren't counted, often outweigh it.", "At Si and C, a coarser mesh of k-points may change the gradient by up to a quarter, or by 0.04 × 10²¹ V/m² where it is small.", "Where the asymmetry is near 1, Vzz's sign and axis say little."]}, "run_times": {"this_property": ["Our DFT code, r²SCAN single point with electric field gradients, 2 runs (10 atoms): 14 s (1,344 k-points) and 22 s (2,688 k-points) on 16 vCPUs (AMD EPYC).", "Our DFT code, r²SCAN single point (10 atoms, 600 k-points): 31 s on 4 vCPUs (AMD EPYC).", "Together these used 12 vCPU-minutes."]}}